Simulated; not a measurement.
{"formula": "TlIrTeO6", "space_group": "Imma", "property": "band gap", "method": {"name": "HSE06, without phonons or spin–orbit coupling", "program": "The DFT code (and the DFT code for the ground state's spin–orbit coupling)", "known_error": "In our one test on a magnet of a 4d or 5d metal HSE06's gap was about 2 eV wider than the measured one, and in 44 magnetic insulators of 3d metals it missed by 0.7 eV on average."}, "notes": ["Spin–orbit coupling, which is left out, may change this gap.", "An atomic sphere holds only a third to three quarters of a 4d or 5d ion's spin.", "Coordinates of k are in the reciprocal axes of the conventional cell.", "The remaining notes are on the crystal's structure and ground state.", "The magnetic orders were compared without spin–orbit coupling, which is strong on Ir, and can change which is lowest.", "r²SCAN can choose the wrong magnetic order, or give one to a crystal that really has none."], "caution": "Some of these results are doubtful; see the notes after them.", "structure": {"cell": {"a": 7.044, "b": 7.229, "c": 10.071}, "sites": [["Tl", "4e", 0, 0.25, 0.6204], ["Ir", "4c", 0.25, 0.25, 0.25], ["Te", "4a", 0, 0, 0], ["O", "4e", 0, 0.25, 0.3203], ["O", "4e", 0, 0.25, 0.9299], ["O", "16j", 0.2002, 0.0469, 0.1251]], "relaxed_in": "r²SCAN", "starting_structure": "a calculated one from the Alexandria database"}, "values": {"band_gap_eV": 1.33, "gap_type": "indirect, but nearly direct", "valence_top_at": "zone-boundary point k = (0.5, 0, 0.5)", "conduction_bottom_at": "zone-boundary point k = (0, 0.5, 0.5)", "least_direct_gap_eV": 1.34, "least_direct_gap_at": "zone-boundary point k = (0.5, 0, 0.5)", "band_gap_with_spin_orbit_eV": null, "sizes_of_the_largest_moments_within_atomic_spheres_μB": {"Ir": 0.8}}, "ground_state": {"method": "r²SCAN", "program": "The DFT code, and the DFT code for spin–orbit coupling, in r²SCAN's locally collinear form", "energy_above_hull_meV_per_atom": 44, "band_gap_eV": 0.28, "band_gap_with_spin_orbit_eV": 0.31, "magnetic_order": "antiferromagnetic"}, "notes_on_the_results": {"notes": ["HSE06 can hold up moments and open a false gap in a compound of a 4d or 5d metal that is really a metal, as many ruthenates and molybdates are.", "HSE06 with spin–orbit coupling isn't set up here for magnets. The change that the coupling makes in r²SCAN would leave a gap of 1.35 eV, but what it does to this partly filled shell there needn't hold in HSE06.", "The remaining notes are on the crystal's structure and ground state.", "The two runs' gaps are 0.31 eV with the coupling and 0.29 eV without it. The gap with the coupling is given as it stands, so its difference from the ground state's own gap includes the change of PAW data.", "With spin–orbit coupling, Ir's spin density can point many ways within each atom, and r²SCAN has no unique form for that. The run with it takes the locally collinear form, which follows the spin's direction at each point. The gap and Ir's spin can depend strongly on that choice, and on the code. The projected form, which is the DFT code's default and takes only the spin along one axis, tends to give narrower gaps, and the multicollinear form wider ones. None is known to be the most accurate."]}, "run_times": {"this_property": ["HSE06 single point with band energies, 2 runs (18 atoms, 3×3×3 k-mesh, spin-polarised): 78 s (bands at 5 k-points) and 95 s (bands at 6 k-points) on 16 vCPUs (Intel Xeon)."]}}